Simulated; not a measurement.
{"property": "core-level binding energies and their shifts (XPS)", "surface": "bare rutile TiO₂(110)", "species": "MoO2Cl2 (dichlorodioxomolybdenum), after a reaction on the surface. It is split into ClMoO2 (bonded to the surface's O and Ti) and Cl (bonded to the surface's Ti). Within the adsorbate 1 Mo–Cl bond opened. Within the slab 1 Ti–O bond opened.", "series": ["Core levels of the products of the adsorption of compounds of Mo on bare rutile TiO₂(110), changing the ligands", "Core levels of the products of the adsorption of MoO2Cl2 on the bare (110) faces of rutile oxides, changing the metal", "Core levels of the products of the adsorption of MoO2Cl2 on bare TiO₂ and SrTiO₃, changing the form and face", "Core levels of the products of the adsorption of MoO2Cl2 on rutile TiO₂(110), changing how the surface is ended"], "slab": "The slab was cut from the bulk crystal, with 3 trilayers, of which the lowest is held. Its back has split water, which stands in for the crystal below. Here its cell has 80 O, 12 H, 36 Ti, Mo and 2 Cl in all, on 1.15 nm², which makes 0.87 of the added species per nm². Binding on this face swings with the number of layers. On the bare slab, split water is bound about 0.1 eV (8%) more strongly than the mean for six and seven layers, and NH₃ within 2% of it. The slab's highest filled level lies in its lower half, about 0.3 eV inside the upper half's gap.", "definition": "A binding energy is the energy that takes one electron out of that atom's core shell, with the other electrons relaxed and the nuclei held, as in the main line of an X-ray photoelectron spectrum (XPS). It counts from the clean face's vacuum level, with the substrate's own lines held where they are on the clean face, as spectra are aligned in practice. A measured spectrum counts from the sample's Fermi level, and so lies several eV lower, so it's the distances between the lines here, the substrate's included, that compare with one. A shift is this line less the other, so that a positive one is a higher binding energy. Its initial-state part is the change in the depth of the shell's Kohn–Sham level without a hole, and its final-state part is the rest, which is negative where the hole is better screened. Satellites, multiplets and vibrations are left out.", "method": "Plane-wave PAW DFT in VASP 6.6.1, in r²SCAN, HSE06 and PBEsol, all on that one structure, with a cutoff of 450 eV, real-space projectors, Gaussian smearing of 0.05 eV, a shifted 2×2 mesh, and the Coulomb kernel cut off across the vacuum. The PAW files are O, H, Ti_sv, Mo_sv and Cl_GW. Each energy is the difference of two self-consistent total energies, with and without the hole (ΔSCF). The hole is spherical and has no spin, and the rest of the core is frozen. The runs have no spin. The electron leaves the slab. Our own classical correction turns the thin slab, with a hole in every cell, into a thick solid with one hole. It treats the hole as a charge in a layered dielectric (after Komsa and Pasquarello, Phys. Rev. Lett. 110, 095505, 2013), whose permittivity is the slab's own answer to a field in r²SCAN. With a hole the bands' fillings are held, with few or no empty bands, so VASP's warnings of too few bands and of their order are expected. The energy is minimised until a step gains under 3 meV, or for at most 16 steps (twice, if those still gain over 30), in PBEsol from the ground state's orbitals, and then in each other functional from the last one's. That aims at the state which grows out of the ground state, though where the hole pulls an empty level down, electrons can drift into it. HSE06 took one point of that mesh, plus r²SCAN's change from there to the whole mesh. Charges are Bader's, from critic2, and count the hole's own. They're only a rough guide to a shift, since a hole makes its atom's basin swell, and the border between two atoms of one element moves easily. So a species' gain of Bader electrons overstates what the hole draws from the slab, most of all where its atom is bonded to the surface. A bond here is a distance within about 0.4 Å of the sum of two covalent radii.", "scale": "", "known_errors": "Our lab check was on OH, water and small molecules on oxides, half of them on TiO₂. r²SCAN missed 14 measured shifts between two lines of one element in one sample by 0.30 eV on average, or 11% of their mean size (HSE06 by 0.31 eV and PBEsol by 0.29 eV), and by 1.1 at most, and had the right sign in 14 of the 14 of 0.2 eV or more. It missed 4 distances between lines of unlike elements by 0.34 eV on average, or 0.16% (HSE06 by 0.26 eV and PBEsol by 0.53 eV), and by 0.5 at most. That met our own marks. It had no case like this one, with such a species on this sort of substrate, so these values' errors may be larger. A transition metal's own line in a compound is less sure: r²SCAN missed 6 measured shifts of Ti, Cr, Fe and Co between gases by 0.45 eV on average, or 18% (HSE06 by 0.30 eV). The scale of Mo and Ti is set in a metallic crystal, and carries over to other materials less well. On such scales r²SCAN's binding energies of gases were off from measurements by -0.1 to +0.1 eV for Sn, -1.2 to -0.3 eV for Ti, -1.1 to -0.3 eV for Cr, +0.3 to +0.4 eV for Fe and +0.2 to +0.9 eV for Co (at most 0.3%), and no other element was tested. A distance between such a line and another element's has that error too, and shifts between like compounds should be surer. On the molecules by which we chose the PAW files, r²SCAN's shifts differed on average from those of all-electron PySCF, whose whole core relaxes, by 0.17 eV for Mo (3%; 4 molecules; 0.04 eV in the final-state part alone), 0.09 eV for Cl (3%; 7 molecules; 0.03 eV in the final-state part alone), 0.03 eV for O (2%; 8 molecules; 0.05 eV in the final-state part alone) and 0.09 eV for Ti (3%; 3 molecules; 0.10 eV in the final-state part alone). In tests on a few insulators and semiconductors, a line moved by 0.03 eV on average and 0.16 at most with the holes twice as far apart, at the same coverage (21 holes, in PBEsol); by 0.03 eV on average and 0.10 at most with a thicker slab (9 holes, in PBEsol); by 0.01 eV on average and 0.08 at most with a finer k-mesh (15 holes, in PBEsol); by 0.03 eV on average and 0.13 at most with a cutoff of 600 eV and exact projectors (9 holes, in r²SCAN). Between our thin slabs of one compound, the distance of the substrate's own lines from each other varies by up to about 0.4 eV (0.7 in SrTiO₃). No shift of a surface species from a free molecule was checked against measurements, and such a one also has the error of the face's vacuum level. The lines are for this coverage, and include the field of the species in the other cells. In three PBEsol tests outside metals, a quarter of the coverage moved a line by 0.14 to 0.37 eV, or 14 to 27% of the species' change to the vacuum level. A line also depends on its structure: bonds 0.02 Å shorter moved one molecule's Hf 4f by 0.22 eV.", "substrate": {"about": "Its own lines are of a hole on one atom near the clean slab's middle, which is only 4 Å under its outermost atoms, moved by their initial-state shifts to the mean of that element's atoms there.", "binding_energy_eV": {"Ti 2p3/2": {"r²SCAN": 463.75, "HSE06": 464.07, "PBEsol": 463.3}, "O 1s": {"r²SCAN": 536.06, "HSE06": 536.14, "PBEsol": 536.12}}, "standard_deviation_of_those_atoms'_levels_in_r²SCAN_eV": {"Ti": 0.2, "O": 0.26}, "electronic_permittivity_in_the_slab's_middle_in_r²SCAN": 6.1, "change_of_the_vacuum_level_from_the_clean_face's_in_r²SCAN_eV": 0.06}, "lines": [{"line": "Mo 3d5/2", "atom": "Mo1", "which_is": "Mo in ClMoO2, bonded to 2 O and Cl, and to O of the surface", "atoms_like_it_with_itself": 1, "bond_lengths_ang": {"O": [1.67, 1.75], "Cl": [2.24], "surface O": [1.81]}, "height_over_the_clean_face's_outermost_heavy_atom_ang": 1.5, "doubt": "Its energy was slow to settle, probably as electrons drifted into a level that the hole pulls down. So every functional's value may include some or all of that transfer, and a measured line may be split, or lie higher. The functionals differ by over 1 eV, which is far more than usual.", "binding_energy_eV": {"r²SCAN": 238.43, "HSE06": 239.29, "PBEsol": 237.86}, "shifts": [{"from": "free MoO2Cl2's Mo bonded to 2 O and 2 Cl", "eV": {"r²SCAN": -1.18, "HSE06": -0.98, "PBEsol": -1.28}, "initial-state_part_in_r²SCAN_eV": 0.48, "final-state_part_in_r²SCAN_eV": -1.66}], "in_r²SCAN": {"bader_charge_without_and_with_the_hole_e": [2.56, 2.27], "species'_gain_of_bader_electrons_with_the_hole": 0.48, "correction_for_the_hole's_images_already_included_eV": 2.95}}, {"line": "Cl 2p3/2", "atom": "Cl2", "which_is": "Cl, bonded to Ti of the surface", "atoms_like_it_with_itself": 1, "bond_lengths_ang": {"surface Ti": [2.22]}, "height_over_the_clean_face's_outermost_heavy_atom_ang": 1.3, "binding_energy_eV": {"r²SCAN": 203.92, "HSE06": 204.02, "PBEsol": 203.9}, "shifts": [{"from": "free MoO2Cl2's Cl bonded to Mo", "eV": {"r²SCAN": -2.62, "HSE06": -2.57, "PBEsol": -2.67}, "initial-state_part_in_r²SCAN_eV": -0.96, "final-state_part_in_r²SCAN_eV": -1.66}], "in_r²SCAN": {"bader_charge_without_and_with_the_hole_e": [-0.53, 0.1], "species'_gain_of_bader_electrons_with_the_hole": 0.31, "correction_for_the_hole's_images_already_included_eV": 2.83}}, {"line": "O 1s", "atom": "O3", "which_is": "O in ClMoO2, bonded to Mo, and to Ti of the surface", "atoms_like_it_with_itself": 1, "bond_lengths_ang": {"Mo": [1.75], "surface Ti": [2.1]}, "height_over_the_clean_face's_outermost_heavy_atom_ang": 0.8, "binding_energy_eV": {"r²SCAN": 536.94, "HSE06": 537.05, "PBEsol": 536.95}, "shifts": [{"from": "the substrate's own line", "eV": {"r²SCAN": 0.88, "HSE06": 0.91, "PBEsol": 0.84}, "initial-state_part_in_r²SCAN_eV": 0.58, "final-state_part_in_r²SCAN_eV": 0.3}, {"from": "free MoO2Cl2's O bonded to Mo", "eV": {"r²SCAN": -1.46, "HSE06": -1.39, "PBEsol": -1.51}, "initial-state_part_in_r²SCAN_eV": 0.06, "final-state_part_in_r²SCAN_eV": -1.52}], "in_r²SCAN": {"bader_charge_without_and_with_the_hole_e": [-0.96, -0.63], "species'_gain_of_bader_electrons_with_the_hole": 0.31, "correction_for_the_hole's_images_already_included_eV": 2.94}}, {"line": "Cl 2p3/2", "atom": "Cl4", "which_is": "Cl in ClMoO2, bonded to Mo", "atoms_like_it_with_itself": 1, "bond_lengths_ang": {"Mo": [2.24]}, "height_over_the_clean_face's_outermost_heavy_atom_ang": 2.8, "binding_energy_eV": {"r²SCAN": 205.43, "HSE06": 205.58, "PBEsol": 205.39}, "shifts": [{"from": "free MoO2Cl2's Cl bonded to Mo", "eV": {"r²SCAN": -1.11, "HSE06": -1.01, "PBEsol": -1.18}, "initial-state_part_in_r²SCAN_eV": 0.21, "final-state_part_in_r²SCAN_eV": -1.32}], "in_r²SCAN": {"bader_charge_without_and_with_the_hole_e": [-0.44, 0.16], "species'_gain_of_bader_electrons_with_the_hole": 0.26, "correction_for_the_hole's_images_already_included_eV": 3.17}}, {"line": "O 1s", "atom": "O5", "which_is": "O in ClMoO2, bonded to Mo", "atoms_like_it_with_itself": 1, "bond_lengths_ang": {"Mo": [1.67]}, "height_over_the_clean_face's_outermost_heavy_atom_ang": 2.4, "binding_energy_eV": {"r²SCAN": 537.11, "HSE06": 537.29, "PBEsol": 537.1}, "shifts": [{"from": "the substrate's own line", "eV": {"r²SCAN": 1.05, "HSE06": 1.15, "PBEsol": 0.98}, "initial-state_part_in_r²SCAN_eV": 0.74, "final-state_part_in_r²SCAN_eV": 0.31}, {"from": "free MoO2Cl2's O bonded to Mo", "eV": {"r²SCAN": -1.28, "HSE06": -1.15, "PBEsol": -1.37}, "initial-state_part_in_r²SCAN_eV": 0.22, "final-state_part_in_r²SCAN_eV": -1.5}], "in_r²SCAN": {"bader_charge_without_and_with_the_hole_e": [-0.73, -0.48], "species'_gain_of_bader_electrons_with_the_hole": 0.33, "correction_for_the_hole's_images_already_included_eV": 3.02}}, {"line": "Ti 2p3/2", "atom": "Ti6", "which_is": "surface Ti bonded to 5 O, and to O of the species", "atoms_like_it_with_itself": 1, "bond_lengths_ang": {"O": [1.91, 1.91, 1.92, 2.0, 2.0], "species O": [2.1]}, "height_over_the_clean_face's_outermost_heavy_atom_ang": -1.3, "binding_energy_eV": {"r²SCAN": 464.08, "HSE06": 464.45, "PBEsol": 463.6}, "shifts": [{"from": "the substrate's own line", "eV": {"r²SCAN": 0.33, "HSE06": 0.38, "PBEsol": 0.3}, "initial-state_part_in_r²SCAN_eV": 0.31, "final-state_part_in_r²SCAN_eV": 0.02}], "in_r²SCAN": {"bader_charge_without_and_with_the_hole_e": [2.34, 2.12], "correction_for_the_hole's_images_already_included_eV": 2.59}}, {"line": "O 1s", "atom": "O7", "which_is": "surface O bonded to 2 Ti, and to Mo of the species", "atoms_like_it_with_itself": 1, "bond_lengths_ang": {"Ti": [2.18, 2.19], "species Mo": [1.81]}, "height_over_the_clean_face's_outermost_heavy_atom_ang": 0.1, "binding_energy_eV": {"r²SCAN": 536.99, "HSE06": 537.1, "PBEsol": 537.01}, "shifts": [{"from": "the substrate's own line", "eV": {"r²SCAN": 0.93, "HSE06": 0.96, "PBEsol": 0.89}, "initial-state_part_in_r²SCAN_eV": 0.63, "final-state_part_in_r²SCAN_eV": 0.3}], "in_r²SCAN": {"bader_charge_without_and_with_the_hole_e": [-1.1, -0.72], "correction_for_the_hole's_images_already_included_eV": 2.86}}, {"line": "Ti 2p3/2", "atom": "Ti8", "which_is": "surface Ti bonded to 5 O, and to Cl of the species", "atoms_like_it_with_itself": 1, "bond_lengths_ang": {"O": [1.94, 1.94, 1.96, 1.96, 2.29], "species Cl": [2.22]}, "height_over_the_clean_face's_outermost_heavy_atom_ang": -0.9, "doubt": "Its energy was slow to settle, probably as electrons drifted into a level that the hole pulls down. So every functional's value may include some or all of that transfer, and a measured line may be split, or lie higher. ", "binding_energy_eV": {"r²SCAN": 463.92, "HSE06": 464.21, "PBEsol": 463.46}, "shifts": [{"from": "the substrate's own line", "eV": {"r²SCAN": 0.17, "HSE06": 0.13, "PBEsol": 0.16}, "initial-state_part_in_r²SCAN_eV": 0.13, "final-state_part_in_r²SCAN_eV": 0.04}], "in_r²SCAN": {"bader_charge_without_and_with_the_hole_e": [2.27, 2.05], "correction_for_the_hole's_images_already_included_eV": 2.66}}], "agreement_of_the_functionals": {"shifts_whose_sign_they_agree_on": 10, "shifts_whose_sign_they_disagree_on": 0, "their_mean_span": "0.13 eV, or 12% of the shifts' mean size"}, "clean_face's_top_atoms'_binding_energies_in_r²SCAN_eV": ["O bonded to 2 Ti, 0.0 Å deep: 535.33", "Ti bonded to 6 O, 1.1 Å deep: 463.20", "O bonded to 3 Ti, 1.1 Å deep: 536.12", "Ti bonded to 5 O, 1.4 Å deep: 463.79", "O bonded to 3 Ti, 2.6 Å deep: 535.43"], "structure": {"about": "In Å, with z along the outward normal. The atoms with lines are numbered, and the rest of the species and the slab's nearest atoms follow.", "cell_ang": [[10.972, 0.0, 0.0], [3.312, 10.46, 0.0], [0.0, 0.0, 23.0]], "atoms": ["Mo1 0.00 0.00 0.00", "Cl2 -2.64 3.65 -0.21", "O3 0.98 -1.27 -0.70", "Cl4 -1.55 -0.87 1.35", "O5 1.01 0.96 0.91", "Ti6 1.18 -1.56 -2.77", "O7 -0.69 0.99 -1.36", "Ti8 -2.67 3.69 -2.43", "O 0.67 -3.39 -2.63", "O 3.08 -1.62 -2.64", "O 1.15 -1.53 -4.69", "O -3.13 1.82 -2.66", "O -0.74 3.57 -2.66", "O -4.61 3.81 -2.64", "O -2.19 5.58 -2.64", "O -0.82 -1.40 -2.71", "O 1.63 0.39 -2.72", "Ti 0.55 2.07 -2.78", "Ti -2.09 0.13 -2.80", "O -2.68 3.71 -4.72", "O -0.77 1.10 -4.03", "O -3.12 -0.64 -1.54", "O 1.61 2.82 -1.54", "Ti -1.25 -3.26 -2.96", "Ti 3.53 0.24 -2.96", "Ti -5.05 1.97 -2.95", "Ti -0.30 5.45 -2.95", "O 3.07 -4.14 -1.49", "O 3.06 -4.13 -4.03", "Ti 1.90 -5.01 -2.56", "Ti 4.26 -3.29 -2.56", "O -1.24 -3.29 -4.75"]}, "run_times": ["the ground state of a slab in VASP, in PBEsol and then r²SCAN, with its answer to a field (131 atoms): 1,317 s on 16 vCPUs (AMD EPYC).", "the ground state of a slab in VASP, in PBEsol and then r²SCAN and then HSE06 (131 atoms): 3,133 s on 16 vCPUs (AMD EPYC).", "a core hole of a slab in VASP, in PBEsol and then r²SCAN, 8 runs (131 atoms): 607 to 1,499 s each on 16 vCPUs (AMD EPYC, Intel Xeon).", "a core hole of a slab in VASP, in PBEsol and then r²SCAN and then HSE06, 8 runs (131 atoms): 1,890 to 3,384 s each on 16 vCPUs (AMD EPYC, Intel Xeon)."]}